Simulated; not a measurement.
{"fragment": "O3", "formula": "O3", "face": "W(110)", "about": "Part of a network of reactions for the thermal atomic layer deposition of W on itself. The slab was cut from the crystal at rev-vdW-DF2's lattice (a = 3.172 Å), and is 6.7 Å thick, with its lowest 50% of atoms held. In rev-vdW-DF2's tests of this slab with Cl, CO and an adatom, a finer k-mesh than the energies' moved an energy of adsorption by up to 0.04 eV (2.1%), a wider cell (where the site was the same) by 0.010 eV (0.5%), and more held layers by 0.02 eV (0.8%), where the percentages are of those energies' mean size.", "method": "Plane-wave PAW DFT. rev-vdW-DF2 made the structures and vibrations, from starts that learned potentials proposed, and r²SCAN+rVV10, optB88-vdW and RPBE are single points on those structures. optB88-vdW is close kin to rev-vdW-DF2, so their agreement shows little, and RPBE has no dispersion, so it binds large fragments too weakly. A star marks what is adsorbed. Each fragment is alone in its cell on a clean face, where a film that grows is crowded and rough. Energies are electronic, with no zero-point energy unless they say so. The slab is W64, with its lowest 32 atoms held, in a cell of 1.14 nm² by 22.5 Å, with a dipole correction. Its k-mesh is 3×3 for structures and 3×3 for energies, which are extrapolated from a Gaussian smearing of 0.2 eV. Each energy had a search for lower electronic states. rev-vdW-DF2's also tested for a magnet, and the other methods have spin only where it found one. Free molecules and solids were relaxed in rev-vdW-DF2 too, in cells and meshes of their own, and each method has one cutoff for them and the slab. Atoms count as bonded within 1.22 times the sum of their covalent radii plus 0.1 Å, and hollows of different stacking aren't told apart. Wavenumbers are with the slab held still, so by the reduced mass the stretch of a bond to one of its atoms is too low, by up to about half where that atom is much the lighter.", "search": "The learned potential PET-MAD relaxed 112 starts, which were made by bringing the free molecule down onto the face, so a form that lies behind a barrier isn't among them. Another learned potential relaxed 144 more starts. DFT relaxed 2 of the proposed structures.", "known_errors": ["Against 9 binding energies of H, O and small molecules on Ru, Rh and Ir, derived from measurements, the mean absolute error was 0.33 eV (29% of the mean size) in rev-vdW-DF2, 0.49 (43%) in r²SCAN+rVV10, 0.33 (29%) in optB88-vdW and 0.29 (25%) in RPBE. In rev-vdW-DF2, all of them were too strong. RPBE's error is mostly that of NH₃ and two alkanes, which it binds too weakly or not at all. In rev-vdW-DF2, 7 differences between them of over 0.2 eV (0.61 on average) were 25% off, and 100% had the right sign. So rev-vdW-DF2 missed our pass mark (0.2 eV and 25%, with differences under 50% off and 85% right in sign). Trends between faces are barely tested. No measured case had a halogen, a precursor or a large ligand, or was on Mo or a compound.", "A random 75 early fragments were searched again, about three times as hard and from another seed. In rev-vdW-DF2 that found a state over 0.1 eV lower (3% of a mean formation energy) in 6 of them, by at most 0.8 eV. The larger ones among them had had about 50 to 65 starts on PET-MAD, where later ones have 112."], "first_starts_that_became_something_else_on_PET-MAD": {"3 O*": 104, "O2* + O*": 8}, "outcome": "No minimum was found in which it stays whole. In rev-vdW-DF2 the lowest of its starts relaxed to O2* + O*.", "run_times": ["a search for a fragment's poses with the learned potential PET-MAD (67 atoms): 406 s on 16 vCPUs (AMD EPYC).", "relaxations with a learned potential, and not DFT (67 atoms): 20 s on one shared H100.", "rev-vdW-DF2 relaxation of a slab, 3 runs (64 to 67 atoms): 78 to 412 s each on 16 vCPUs (AMD EPYC, Intel Xeon).", "rev-vdW-DF2 single point on a slab, with a search for lower electronic states, 2 runs (64 atoms): 35 to 337 s each on 16 vCPUs (AMD EPYC).", "r²SCAN+rVV10 single point on a slab, with a search for lower electronic states (64 atoms): 196 s on 16 vCPUs (Intel Xeon).", "optB88-vdW single point on a slab, with a search for lower electronic states (64 atoms): 75 s on 16 vCPUs (AMD EPYC).", "RPBE single point on a slab, with a search for lower electronic states (64 atoms): 36 s on 16 vCPUs (AMD EPYC)."]}